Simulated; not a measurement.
{"formula": "Sr6Bi2AsI3", "space_group": "C2/m", "property": "Bader charges", "method": {"name": "r²SCAN+rVV10, with Bader's analysis of the density", "program": "our DFT code", "known_error": "In our tests on over 100 crystals, our DFT code's and VASP's mean charges of an element differed by 0.01 e in the median, and by about 0.3 e at most, in perchlorates, where our DFT code's match a calculation with all the electrons."}, "notes": ["A Bader charge is not an oxidation state: in a salt it's usually smaller, and in an alloy it also counts how the atoms share the space.", "Our own script averages the atoms' charges, and gives any maximum of the density on a bond between two like atoms of a non-metal or metalloid to those atoms.", "The values leave out spin–orbit coupling.", "The remaining notes are on the crystal's structure and ground state.", "Without spin–orbit coupling, the gap in r²SCAN+rVV10 of a compound of Pb, Bi or Po can be far wider than the real one, as it is in PbTe and Bi₂Te₃.", "With spin–orbit coupling a gap in r²SCAN+rVV10 is usually too narrow, so it needn't be nearer the real one than the gap without."], "values": {"mean_charges_e": {"Sr": 1.44, "Bi": -1.96, "As": -2.05, "I": -0.88}, "mean_basin_volumes_Å3": {"Sr": 21.9, "Bi": 59.0, "As": 48.3, "I": 55.6}}, "structure": {"cell": {"a": 8.294, "b": 14.369, "c": 8.269, "beta": 109.51}, "sites": [["Sr", "4i", 0.2476, 0, 0.7907], ["Sr", "8j", 0.2286, 0.1586, 0.2101], ["Bi", "4g", 0, 0.3331, 0], ["As", "2a", 0, 0, 0], ["I", "2d", 0, 0.5, 0.5], ["I", "4h", 0, 0.1661, 0.5]], "relaxed_in": "r²SCAN+rVV10", "starting_structure": "a calculated one from the Alexandria database"}, "ground_state": {"method": "r²SCAN+rVV10", "program": "our DFT code", "energy_above_hull_meV_per_atom": 15, "magnetic_order": "none"}, "run_times": {"this_property": ["Our DFT code, r²SCAN+rVV10 single point with Bader charges (12 atoms, 100 k-points): 19 s on 16 vCPUs (Intel Xeon)."]}}